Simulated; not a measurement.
{"formula": "Mg2PdF8", "space_group": "C2/m", "property": "relaxed structure and formation energy", "method": {"name": "r²SCAN", "program": "dft", "known_error": "On oxides and halides in our tests, it missed measured formation enthalpies by 0.07 eV per atom and volumes by 1% on average. Its competing phases and elements may have used any of our builds. Put on one zero, their energies agreed within 0.13 meV per atom in nine of ten, but about one magnetic run in fifty ended in another state."}, "notes": ["A learned potential took the relaxation's first steps, and DFT finished it. No distortion of lower symmetry was looked for, except any that an order of spins or orbitals brings, so the crystal may be unstable against one.", "The hull is built from a list of measured and predicted phases of these elements, in the same method. Most of those were relaxed by a learned potential and then loosely by DFT, which in a few left the potential's cell as it was.", "In our tests the cohesive energies of 22 transition metals missed by 0.4 eV per atom on average, and a compound carries its elements' errors in proportion.", "A label such as F1 counts that element's sites, in the structure's order.", "The formation energy is relative to hcp Mg, fcc Pd (ferromagnetic in r²SCAN, unlike the real metal; the moments lower that metal by about 10 meV per Pd atom) and F₂ molecules.", "Our list of phases has no other structure of this formula, so none was compared.", "In our tests on compounds of Rh, Ir, Pd, Pt or Au with oxygen or a halogen, the gap in r²SCAN was typically 30 to 50% narrower than HSE06's, which may itself be too wide."], "structure": {"cell": {"a": 9.241, "b": 6.746, "c": 4.086, "beta": 91.62}, "sites": [["Mg", "4i", 0.3802, 0, 0.2372], ["Pd", "2a", 0, 0, 0], ["F", "4i", 0.1707, 0, 0.2739], ["F", "4i", 0.4044, 0, 0.7397], ["F", "8j", 0.1004, 0.2038, 0.7707]], "relaxed_in": "r²SCAN", "before_relaxation": {"source": "a calculated one from the Alexandria database", "space_group": "C2/m", "cell": {"a": 9.399, "b": 6.864, "c": 4.156, "beta": 92.14}, "sites": [["Mg", "4i", 0.3805, 0, 0.2336], ["Pd", "2a", 0, 0, 0], ["F", "4i", 0.1719, 0, 0.2762], ["F", "4i", 0.4057, 0, 0.7377], ["F", "8j", 0.1011, 0.2039, 0.7727]]}}, "values": {"formation_energy_eV_per_atom": -2.692, "energy_above_hull_meV_per_atom": 70, "cohesive_energy_eV_per_atom": 4.01, "band_gap_eV": 2.39, "gap_is_direct": false, "least_direct_gap_eV": 2.41, "density_g_per_cm3": 4.01, "volume_Å3_per_atom": 11.57, "magnetic_order": "none", "dimensions_of_bonding": 3, "is_polar": false, "nearest_neighbours_Å": {"Pd–F": 1.91, "Mg–F": 1.95}, "neighbours": {"Mg": "6 F at 1.95 to 2.06 Å [MgF₆ octahedron, angles 83 to 102°]", "Pd": "6 F (2 at 1.91 and 4 at 1.92 Å) [PdF₆ octahedron, angles 83 to 97°]", "F1": "1 Pd at 1.91 Å and 1 Mg at 1.95 Å", "F2": "3 Mg (1 at 1.99, 1 at 2.05 and 1 at 2.06 Å)", "F3": "1 Pd at 1.92 Å and 1 Mg at 2.01 Å"}, "shortest_distances_of_other_pairs_Å": {"Mg–Mg": 2.98, "Mg–Pd": 3.62}, "lowest_mixture_of_other_formulas": [{"formula": "MgPdF6", "space_group": "R-3", "share_of_atoms": 0.727, "formation_energy_eV_per_atom": -2.358, "structure_is_from": "the Materials Project"}, {"formula": "MgF2", "space_group": "P4_2/mnm", "share_of_atoms": 0.273, "formation_energy_eV_per_atom": -3.835, "structure_is_from": "the Materials Project"}], "energy_above_that_mixture_meV_per_atom": 70}, "notes_on_the_results": {"notes": ["Through its 6 F, Mg shares edges with 2 Mg, and corners with 2 Mg (Mg–F–Mg 167°) and 3 Pd. Through its 6 F, Pd shares corners with 6 Mg.", "No moments survive from a start with parallel spins.", "The band gap is indirect, from the zone-boundary point k = (0.5, 0.5, −0.5) to the zone-boundary point k = (1, 0, −0.5). The least direct gap lies at the zone-boundary point k = (0.5, 0.5, −0.5). Here k is in the reciprocal axes of the conventional cell."]}, "run_times": {"relaxation_and_ground_state": ["The learned potential PET-MAD, first guess at the structure, which DFT may not use (11 atoms): 26 s on 4 vCPUs (AMD EPYC).", "r²SCAN single point, 2 runs (11 atoms): 10 s (80 k-points, spin-polarised) and 13 s (288 k-points) on 4 vCPUs (AMD EPYC).", "r²SCAN relaxation (11 atoms, 80 k-points, 6 steps): 13 s on 4 vCPUs (AMD EPYC).", "r²SCAN single point with band energies, 2 runs (11 atoms, 80 k-points): 10 s (bands at 63 k-points) and 15 s (bands at 134 k-points) on 4 vCPUs (AMD EPYC).", "Together these used 5.8 vCPU-minutes."]}}